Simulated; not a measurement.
{"formula": "Ba6Bi2Te3O18", "space_group": "Immm", "property": "electric field gradients and quadrupole couplings", "method": {"name": "r²SCAN", "program": "dft", "known_error": "In our tests on 74 crystals, 83 quadrupole couplings of various elements lay typically 10% from the measured ones, and within 25% four times in five, though small ones can be far off."}, "notes": ["The gradients are for atoms at rest. Vzz is the tensor's principal value of largest size. A coupling is the size of eQVzz/h, for the isotope's tabulated quadrupole moment Q (Stone, IAEA, INDC(NDS)-0833, 2021, and for Bi arXiv:2503.19488). A site's number counts its element's sites in the structure's order. The gradients are calculated with harder PAW data than usual, which can change the gradients at elements other than Bi by about a tenth.", "Spin–orbit coupling is left out, which can move the gradients at and beside Bi and Te. In our tests it moved some heavy elements' by next to nothing, and Bi's in Bi₂Se₃ by over half.", "The remaining notes are on the crystal's structure and ground state.", "With spin–orbit coupling a gap in r²SCAN is usually too narrow, so it needn't be nearer the real one than the gap without."], "structure": {"cell": {"a": 6.003, "b": 8.519, "c": 18.053}, "sites": [["Ba", "4g", 0, 0.2776, 0], ["Ba", "8l", 0, 0.2329, 0.3467], ["Bi", "4i", 0, 0, 0.1664], ["Te", "2b", 0, 0.5, 0.5], ["Te", "4j", 0.5, 0, 0.3314], ["O", "4h", 0, 0.278, 0.5], ["O", "8l", 0, 0.2699, 0.1685], ["O", "8m", 0.2699, 0, 0.0771], ["O", "8m", 0.2713, 0, 0.2555], ["O", "8m", 0.275, 0, 0.4058]], "relaxed_in": "r²SCAN", "starting_structure": "a calculated one from the Materials Project"}, "values": {"sites": {"Ba1": {"Vzz_1e21_V_per_m2": -2.52, "asymmetry": 0.15, "isotope": "137Ba", "quadrupole_coupling_size_MHz": 14.4, "highest_NQR_line_MHz": 7.22}, "Ba2": {"Vzz_1e21_V_per_m2": -1.92, "asymmetry": 0.2, "isotope": "137Ba", "quadrupole_coupling_size_MHz": 11.0, "highest_NQR_line_MHz": 5.52}, "Bi": {"Vzz_1e21_V_per_m2": -1.54, "asymmetry": 0.35, "Vzz_axis": "along a", "isotope": "209Bi", "quadrupole_coupling_size_MHz": 15.7, "highest_NQR_line_MHz": 2.59}, "Te1": {"Vzz_1e21_V_per_m2": -18.9, "asymmetry": 0.06}, "Te2": {"Vzz_1e21_V_per_m2": 9.63, "asymmetry": 0.24}, "O1": {"Vzz_1e21_V_per_m2": 11.8, "asymmetry": 0.02, "isotope": "17O", "quadrupole_coupling_size_MHz": 7.31, "highest_NQR_line_MHz": 2.19}, "O2": {"Vzz_1e21_V_per_m2": 11.0, "asymmetry": 0.0, "isotope": "17O", "quadrupole_coupling_size_MHz": 6.82, "highest_NQR_line_MHz": 2.05}, "O3": {"Vzz_1e21_V_per_m2": 10.9, "asymmetry": 0.02, "isotope": "17O", "quadrupole_coupling_size_MHz": 6.75, "highest_NQR_line_MHz": 2.02}, "O4": {"Vzz_1e21_V_per_m2": 11.8, "asymmetry": 0.01, "isotope": "17O", "quadrupole_coupling_size_MHz": 7.29, "highest_NQR_line_MHz": 2.19}, "O5": {"Vzz_1e21_V_per_m2": 10.5, "asymmetry": 0.02, "isotope": "17O", "quadrupole_coupling_size_MHz": 6.5, "highest_NQR_line_MHz": 1.95}}}, "ground_state": {"method": "r²SCAN", "program": "dft", "energy_above_hull_meV_per_atom": 0, "magnetic_order": "none"}, "notes_on_the_results": {"notes": ["By Löwdin's projections, Bi's p orbital along the axis of Vzz holds 0.50 electrons, and the two across it 0.50 each on average. These counts move charge from anions to cations, so they compare only between sites with like neighbours, and to about 0.03 electron. In our tests an imbalance of under 0.2 electron followed the gradient poorly.", "The remaining notes are on the crystal's structure and ground state.", "Without spin–orbit coupling, a wide gap in r²SCAN of an oxide of Bi is typically within about 10% of the measured edge of absorption."]}, "run_times": {"this_property": ["r²SCAN single point with electric field gradients (29 atoms, 72 k-points, 800 eV cutoff): 30 s on 16 vCPUs (AMD EPYC).", "r²SCAN single point (29 atoms, 72 k-points): 19 s on 16 vCPUs (AMD EPYC).", "Together these used 13 vCPU-minutes."]}}